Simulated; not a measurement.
{"property": "capture of carriers at a defect's level", "host": "monoclinic HfO₂", "formula": "HfO2", "space_group": "P2_1/c", "defect": "Zr on a site of Hf next to an interstitial O", "symbol": "Zr_Hf–O_i", "level": "(0/-1)", "method": "Every value is calculated by DFT, and not measured, in our plane-wave PAW DFT code. Each is under its method's name: the screened hybrid HSE06; DD-r²SCAN, which is r²SCAN with a share of 1/ε∞ = 0.22 of unscreened exact exchange; the middle-range hybrid HISS; or plain r²SCAN, whose gap is too narrow. The cell has 144 sites, on r²SCAN's lattice, with one mean-value k-point and smooth cutoffs centred on 510 eV (HSE06 and HISS) and 540 eV (DD-r²SCAN and r²SCAN). Each charge's start came from a search of many sites, shapes and spins in r²SCAN and HSE06, on an earlier build. HSE06 relaxed those starts. To find two states that a downhill path joins, one charge's structure is then given the other charge and relaxed. Each method relaxed both states at those spins, and followed each along the line through the minima, with closed shells kept unpolarised. Lower electronic states were searched for at both minima's structures, and not at the other points. The points take a looser SCF tolerance than the default, which moved a test's energy by under 0.2 meV. Where the carrier leaves its orbital on the defect, the difference of the two curves is extended as a straight line. Levels have Kumagai and Oba's correction (Phys. Rev. B 89, 195205), and count from that method's own band edges. The ions beyond the cell are added, as a second vibration that a point charge displaces, to the relaxation energies, Huang–Rhys factors, light, barriers and cross-sections. Cross-sections follow Alkauskas, Yan and Van de Walle (Phys. Rev. B 90, 075202), on each method's anharmonic curves. All take HSE06's electron–phonon coupling with the bands within 26 meV of the edge, uncorrected for the cell's charge, and a point charge's Sommerfeld factor at HSE06's harmonic mean mass. That analysis is by our own code. There is no spin–orbit coupling, dispersion term, vibrational entropy or narrowing of the gap by vibrations.", "lab_check": {"result": "This kind missed most of the marks that were set before it was compared with measurements. Only its levels passed. The figures are HSE06's, mostly for Si, Ge and GaN, and no gate oxide or silicon nitride was checked.", "levels": "Passed in HSE06 and DD-r²SCAN, and missed in the other two. 55 of 57 were found, and missed by 0.13 eV on average (10% of the gap), and by up to 0.67. DD-r²SCAN's missed by 0.13, HISS's by 0.18 and r²SCAN's by 0.28. Differences within a host missed by 0.14 eV, which is 90% of their mean size, though those over 0.2 eV had the right sign in 93% of pairs. The only three in oxides (Ga₂O₃ and ZnO) were all about 0.4 eV too shallow (34 to 71% of their depth). HSE06's gaps of GaN and AlN are 8% too narrow, and the other hybrids' 5 to 16% too wide. Oxides' gaps may be further off.", "relaxation_energies": "Missed. 20 were too large by 0.17 eV on average (53% of the measured mean), as an offset and not a factor, and the other hybrids' were larger still. In GaN about 0.07 eV of that comes from how the measured ones are defined. Changes within a host were good to 28%, and those over 0.1 eV had the right sign in 96% of pairs. Ten phonon energies were 37% too low, largely as they leave out the ions beyond the cell.", "light": "Missed. All 16 energies were too low, by 0.45 eV on average (17%; DD-r²SCAN's missed by 12% and HISS's by 11%) and by up to 1.3 in ZnO, though changes over 0.2 eV within a host all had the right sign. Ten widths in GaN were within 11% on average, but their order was unreliable.", "cross_sections": "Missed badly. 30 of 44 got a value. The 16 that release under three times their relaxation energy were off by a median factor of 10, and by up to 10⁵. The other 14 were off by a median factor of about 6,000, and by up to 10¹⁰ or more, nearly all too low, as were all 7 at attractive centres.", "barriers": "Missed. The cross-sections' own had a value for only 11, which missed by 0.02 eV on average, or as much as their size. Of the 16 classical barriers on the curves, 8 were under 0.1 eV, and the rest were 0.12 to 2.3 eV. So a high barrier or a small cross-section here doesn't show that the real capture is slow."}, "known_error": "A random sample, of 69 levels of 25 defects, was repeated in HSE06 in a cell about twice as large, at one k-point. In gaps over 2 eV the levels moved by 0.3% of the gap on average, the relaxation energies by 1.5% of their mean and the barriers by 5% of theirs. In narrower gaps those were 1.3%, 7% and 27%, the last mostly in a few cases. Cross-sections typically moved under twofold, but at worst by over 10⁵ (in Ge). By the later, fuller set of those repeats, about one in nine distances between the minima, and one in seven Huang–Rhys factors, moved by 10% or more. Searching 26 crossings in all coordinates changed their barriers by about 20% of their mean, and lowered 5 by over 0.1 eV. In a small cell, VASP's HSE06 repeated 172 sums of the two relaxation energies to 0.3% of their mean in the wider gaps, and to 0.5% in the narrower. In one more it ended in another electronic state, and was 55% higher. A barrier that rests on an extended curve is rough. Searching 61 defects again, with three times the random moves, found a lower state at 7 of their 183 stable charges (4%).", "definitions": "Q is the mass-weighted distance along the straight line from the higher charge's minimum (x = 0) to the lower's (x = 1). A charge's relaxation energy is its energy at the other's structure above its own minimum. Its phonon energy is from the cell's curvature along Q about that minimum, and its Huang–Rhys factor counts the phonons in its relaxation. A barrier on the curves is the least classical energy at which the two states meet, with the carrier at its band's edge. Tunnelling or a crossing off the line can make a real activation energy far lower, and a repulsive centre's field adds to it. Marcus's is (released − λ)²/4λ, for the mean relaxation energy λ, where the two are within twofold. A capture is inverted if it releases more than the final charge's relaxation energy. Light's energies are vertical ones, between the level and that band's edge. They're given where they lie in the gap and both charges keep the carrier on the defect, and don't show that it glows. A width is at half height, for a Gaussian. It takes one vibration along the line for all those in the cell, and so is narrower than they would give wherever soft and stiff ones both take part. A cross-section is for direct capture by many phonons alone, into one final structure, and is the coefficient over √(3kT/m), with the density-of-states mass. It leaves out capture through excited or hydrogen-like states, other vibrations, Auger capture and light, so a real one can be far larger. The carrier is taken to be in its band, though many oxides trap holes by themselves. A host's atom between the sites, with an empty site beside it, has sometimes just swung aside by about 1 Å, with its bonds whole. A small v is a vacancy.", "notes_with_values_in_HSE06_unless_they_name_another_method": ["In this host HSE06 traps a hole with no defect, about 0.11 eV from its band's edge. So a defect binds one only by as much as its level is deeper than that.", "Some of these results are doubtful; see the notes after them."], "band_gap_eV": {"HSE06": 5.72, "DD-r²SCAN": 6.58, "HISS": 6.58, "r²SCAN": 4.59}, "level_above_valence_band_eV": {"HSE06": 2.84, "DD-r²SCAN": 3.15, "HISS": 3.45, "r²SCAN": 1.85}, "distance_between_the_minima_u½Å": {"HSE06": 6.24, "DD-r²SCAN": 6.26, "HISS": 6.27, "r²SCAN": 6.46}, "longest_move_of_an_atom_Å": {"HSE06": 0.98, "DD-r²SCAN": 1.01, "HISS": 1.03, "r²SCAN": 0.99}, "part_of_each_relaxation_energy_from_ions_beyond_the_cell_eV": 0.28, "states": [{"charge": 0, "net_spin_μB": 0, "structure_in_HSE06": "One Zr lies on a 7-fold site of Hf, with 7 O at 2.04 to 2.27 Å. One O lies 0.76 Å from a 3-fold site of O, with 1 O at 1.45 Å and 3 Hf at 2.18 to 2.44 Å. Those two atoms are 4.48 Å apart.", "relaxation_energy_eV": {"HSE06": 2.89, "DD-r²SCAN": 3.0, "HISS": 3.42, "r²SCAN": 2.16}, "phonon_energy_meV": {"HSE06": 37, "DD-r²SCAN": 37, "HISS": 39, "r²SCAN": 34}, "Huang_Rhys_factor": {"HSE06": 74.0, "DD-r²SCAN": 77.0, "HISS": 84.0, "r²SCAN": 58.0}}, {"charge": -1, "net_spin_μB": 1, "structure_in_HSE06": "One O lies between the sites, with 5 O at 2.04 to 2.62 Å, 2 Hf at 2.10 to 2.19 Å and 1 Zr at 2.34 Å. One Zr lies on a 7-fold site of Hf, with 8 O at 2.05 to 2.37 Å. Those two atoms are 2.34 Å apart.", "relaxation_is_a_rough_one_from_an_extended_curve_in": "HSE06, DD-r²SCAN, HISS and r²SCAN", "relaxation_energy_eV": {"HSE06": 3.92, "DD-r²SCAN": 3.89, "HISS": 4.44, "r²SCAN": 3.32}, "phonon_energy_meV": {"HSE06": 28, "DD-r²SCAN": 28, "HISS": 29, "r²SCAN": 27}, "Huang_Rhys_factor": {"HSE06": 130.0, "DD-r²SCAN": 130.0, "HISS": 150.0, "r²SCAN": 120.0}}], "electron_capture": {"reaction": "Zr_Hf–O_i(0) + e⁻ → Zr_Hf–O_i(-1)", "centre": "neutral", "energy_released_eV": {"HSE06": 2.88, "DD-r²SCAN": 3.43, "HISS": 3.13, "r²SCAN": 2.73}, "barrier_rests_on_an_extended_curve_in": "HSE06, DD-r²SCAN, HISS and r²SCAN", "barrier_on_the_curves_eV": {"DD-r²SCAN": 0.02, "r²SCAN": 0.05}, "Marcus's_barrier_eV": {"HSE06": 0.02, "DD-r²SCAN": 0.0, "HISS": 0.04, "r²SCAN": 0.0}, "absorbed_light_that_frees_the_carrier_eV": {"DD-r²SCAN": 6.43, "HISS": 6.55}, "no_cross_section": "No usable electron–phonon coupling was obtained."}, "hole_capture": {"reaction": "Zr_Hf–O_i(-1) + h⁺ → Zr_Hf–O_i(0)", "centre": "attractive", "energy_released_eV": {"HSE06": 2.84, "DD-r²SCAN": 3.15, "HISS": 3.45, "r²SCAN": 1.85}, "barrier_on_the_curves_eV": {"HSE06": 0.0, "DD-r²SCAN": 0.01, "HISS": 0.0, "r²SCAN": 0.04}, "Marcus's_barrier_eV": {"HSE06": 0.02, "DD-r²SCAN": 0.01, "HISS": 0.01, "r²SCAN": 0.07}, "emitted_light_eV": {"DD-r²SCAN": 0.15}, "no_cross_section": "No usable electron–phonon coupling was obtained."}, "agreement_between_methods": {"the_level_lies": {"in the gap's lower half": "HSE06, DD-r²SCAN and r²SCAN", "in the gap's upper half": "HISS"}, "the_lower_barrier_on_the_curves_is": {"the hole's": "HSE06 and HISS", "neither, within 0.05 eV or both too high": "DD-r²SCAN and r²SCAN"}, "the_electron's_capture_is": {"not inverted": "HSE06, DD-r²SCAN, HISS and r²SCAN"}, "the_hole's_capture_is": {"not inverted": "HSE06 and r²SCAN", "inverted": "DD-r²SCAN and HISS"}, "range_of_λ_among_the_hybrids_as_percent_of_its_mean": 15}, "atoms_in_HSE06": {"orbital_that_takes_the_carrier": "By Löwdin's projections at x = 0.44 and one k-point, which can make like atoms differ, it has 44% on O2 (mostly p) and 43% on O1 (mostly p), and 1% on the half of the atoms that is furthest from the defect.", "bonds_and_near_distances_that_change_most_Å_from_0_to_-1": ["Hf1–O2 2.279 → 3.177", "O2–Zr1 3.075 → 2.344", "O1–O2 1.452 → 2.038", "O1–Hf3 2.440 → 2.209", "Hf2–O1 2.263 → 2.129", "O7–Zr1 2.161 → 2.287"], "columns": "atom | place at x = 0, in Å from the defect's middle | move to x = 1, in Å | moments at x = 0 and 1, in μB | Bader charges likewise", "nearest_atoms": ["O1 | 1.24 -1.21 -1.42 | -0.18 0.18 0.20 | 0.00 0.36 | -0.73 -1.14", "Zr1 | -1.24 1.21 1.42 | 0.17 -0.09 -0.05 | 0.00 0.01 | 2.73 2.74", "O2 | 0.62 -0.19 -0.60 | 0.16 0.73 0.64 | 0.00 0.56 | -0.74 -0.98", "O3 | -0.05 2.68 0.65 | -0.06 0.13 0.06 | 0.00 0.03 | -1.35 -1.33", "O4 | 0.42 0.06 1.81 | -0.17 -0.34 0.32 | 0.00 0.01 | -1.34 -1.32", "O5 | -0.49 1.90 3.30 | 0.06 -0.01 -0.05 | 0.00 0.00 | -1.35 -1.35", "O6 | -1.96 -0.26 0.01 | 0.04 -0.04 -0.03 | 0.00 0.00 | -1.40 -1.41", "O7 | -2.81 2.34 2.38 | 0.05 -0.04 -0.03 | 0.00 0.00 | -1.40 -1.41", "Hf1 | -0.84 -1.82 -1.23 | -0.02 -0.02 -0.03 | 0.00 0.00 | 2.77 2.76", "O8 | -2.36 -0.33 2.62 | -0.03 -0.02 -0.01 | 0.00 0.00 | -1.41 -1.40", "Hf2 | 2.12 0.86 -1.73 | -0.10 -0.03 0.10 | 0.00 0.00 | 2.77 2.77", "O9 | -2.38 2.27 -0.24 | 0.02 -0.02 -0.04 | 0.00 0.00 | -1.41 -1.41", "Hf3 | 1.66 -1.37 0.98 | -0.09 0.07 -0.07 | 0.00 0.00 | 2.77 2.77", "O10 | 0.26 -3.45 -1.89 | 0.03 0.05 -0.04 | 0.00 0.02 | -1.35 -1.35"]}, "curves_in_HSE06": {"columns": "x | Q in u½Å | the cell's energy in eV above its own minimum, of Zr_Hf–O_i(0) | of Zr_Hf–O_i(-1). Brackets mark a point that the curve leaves out, as one charge's electrons are changing their state there or before it, and a dash one that wasn't obtained.", "points": ["-0.54 | -3.38 | 2.617 | (5.584)", "-0.41 | -2.59 | 1.426 | (4.400)", "-0.29 | -1.79 | 0.631 | (3.612)", "-0.16 | -1.01 | 0.181 | (3.167)", "0.00 | 0.00 | 0.000 | (2.993)", "0.11 | 0.69 | 0.070 | (2.787)", "0.22 | 1.39 | 0.254 | 2.215", "0.33 | 2.08 | 0.523 | 1.630", "0.44 | 2.77 | 0.846 | 1.125", "0.56 | 3.46 | 1.201 | 0.715", "0.67 | 4.16 | 1.565 | 0.401", "0.78 | 4.85 | 1.923 | 0.178", "0.89 | 5.54 | 2.267 | 0.045", "1.00 | 6.24 | 2.601 | 0.000", "1.20 | 7.46 | 3.199 | 0.142", "1.40 | 8.76 | (3.709) | 0.576", "1.65 | 10.31 | – | 1.352", "1.93 | 12.05 | – | 2.759"]}, "host_crystal": {"primitive_cell_Å": ["5.1136 0.0000 -0.0068", "0.0000 5.1816 0.0000", "-0.8647 0.0000 5.2237"], "supercell_matrix": [[-1, 2, -1], [1, 2, 1], [2, -1, -1]], "nearest_image_Å": 12.4, "means_over_directions_in_r²SCAN": {"optical_permittivity": 4.55, "static_permittivity": 17.6, "mean_longitudinal_optical_phonon_meV": 83}, "masses_of_one_band_and_valley_in_HSE06": {"electron": {"density_of_states": 1.6, "harmonic_mean": 1.3}, "hole": {"density_of_states": 3.1, "harmonic_mean": 2.7}}}, "notes_on_the_results": {"notes_with_values_in_HSE06_unless_they_name_another_method": ["This Zr_Hf–O_i(0) lies 0.05 eV above the lowest that was found at that charge. The level between the two charges' lowest states is at 2.89 eV from the valence band's edge.", "At the other charge's structure Zr_Hf–O_i(0) has a lower electronic state than the one whose values are given: by 0.26 eV in HSE06 (net spin 2 μB), 0.44 eV in DD-r²SCAN (net spin 2 μB), 0.45 eV in HISS (net spin 2 μB) and 0.22 eV in r²SCAN (net spin 2 μB).", "In Zr_Hf–O_i(0) the parts have moved apart.", "Zr_Hf–O_i(-1) is never the lowest charge (a negative U), by at least 0.40 eV: 0 and -2 are equal at 2.49 eV from the valence band's edge.", "In HSE06 and HISS the carrier changes its orbital on the defect between the minima. The curves keep to one orbital, so barriers beyond that change are less sure.", "In HSE06, DD-r²SCAN, HISS and r²SCAN an atom moves by over 0.6 Å, so one straight vibration describes the change only roughly."]}, "run_times": ["HSE06 relaxation and search for lower electronic states in our DFT code, 3 runs (145 atoms): 29 to 41 s each on one H100.", "HSE06 in our DFT code: both charges' relaxations, the points of both curves, and the searches for lower electronic states (145 atoms): 399 s on one H100.", "HSE06 relaxation of the perfect supercell, and band edges in the primitive cell, in our DFT code (144 atoms): 19 s on one H200.", "DD-r²SCAN in our DFT code: both charges' relaxations, the points of both curves, and the searches for lower electronic states (145 atoms): 469 s on one H100.", "DD-r²SCAN relaxation of the perfect supercell, and band edges in the primitive cell, in our DFT code (144 atoms): 17 s on one H200.", "HISS in our DFT code: both charges' relaxations, the points of both curves, and the searches for lower electronic states (145 atoms): 475 s on one H100.", "HISS relaxation of the perfect supercell, and band edges in the primitive cell, in our DFT code (144 atoms): 49 s on one H200.", "r²SCAN in our DFT code: both charges' relaxations, the points of both curves, and the searches for lower electronic states (145 atoms): 1,899 s on 32 vCPUs (AMD EPYC 9755).", "r²SCAN relaxation of the perfect supercell, and band edges in the primitive cell, in our DFT code (144 atoms): 20 s on 32 vCPUs (AMD EPYC)."]}